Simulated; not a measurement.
{"series": "Guests as interstitials at the (112)[1-10] symmetric tilt boundary of CuAl2 (θ phase)", "what_changes": "the guest", "about": "These values are gathered from the members' own records, and the series may have further members that aren't given here. A pair of members is compared in the methods that have both. The methods disagree on it if two put it in opposite orders, each by more than any stated margin, and it's otherwise too close to tell if one is within that margin. Signs are counted likewise. A percentage is null where the mean size is within the margin. Agreement between methods doesn't show that they're right.", "quantities": [{"quantity": "segregation energy, in eV: the guest's lowest form at the boundary less its lowest in the bulk, so negative where it's bound", "methods_and_checks": ["r²SCAN relaxations, from a learned potential's search, with the other methods as single points on those structures, scaled to their own lattices. They're at 0 K, with one guest in a small periodic cell. A guest is kept to its named sort of site, in the bulk too, though it may prefer another. In our tests on 6 cases in conducting compounds, twice the area moved the lowest segregation energy by 0.03 eV on average (3% of the mean size, and at most 0.05 eV), and the change in the work of separation by 0.02 eV on average (2% of the mean size, and at most 0.03 eV). Harder searches on other potentials found a form over 0.05 eV lower, in the bulk or at the boundary, in 1 of 20 random cases, and on the faces in 1 of 20. The wider cells were of NiAl, RuAl and TiN, the searches were in those, ZrN and TaN, and neither had a silicide or an antisite. An added guest in a conducting compound has many forms. Too few measurements could be compared to pass or fail our segregation energies in conducting compounds. Against the only one, a loosely measured free energy in NiAl, r²SCAN bound the guest too strongly, by 438% of the measured size."], "members": [{"member": "H as an interstitial", "r²SCAN": -0.12, "PBEsol": -0.1, "RPBE": -0.05}, {"member": "B as an interstitial", "r²SCAN": -0.01, "PBEsol": -0.04, "RPBE": 0.04}, {"member": "C as an interstitial", "r²SCAN": -0.3, "PBEsol": -0.31, "RPBE": -0.28}, {"member": "N as an interstitial", "note": "In a form that counts at the boundary, the pushed Cu atom lies 4.6 Å from the guest. So they're nearly two separate defects, which may gain more by parting further than was allowed.", "r²SCAN": -0.07, "PBEsol": -0.13, "RPBE": -0.13}, {"member": "O as an interstitial", "r²SCAN": -0.2, "PBEsol": -0.15, "RPBE": -0.23}, {"member": "F as an interstitial", "r²SCAN": -0.37, "PBEsol": -0.27, "RPBE": -0.28}], "agreement": {"margin": 0.05, "all methods": {"on_each_member's_sign": {"agree": 4, "disagree": 0, "too_close_to_tell": 2}, "on_each_pair's_order": {"agree": 9, "disagree": 0, "too_close_to_tell": 6}}, "PBEsol against r²SCAN": {"on_each_member's_sign": {"agree": 5, "disagree": 0, "too_close_to_tell": 1}, "on_each_pair's_order": {"agree": 11, "disagree": 0, "too_close_to_tell": 4}, "mean_difference": 0.0117, "mean_absolute_difference_as_percent_of_the_mean_size": 25.2, "mean_absolute_difference_in_changes_between_members_as_percent_of_their_mean_size": 41.6}, "RPBE against r²SCAN": {"on_each_member's_sign": {"agree": 4, "disagree": 0, "too_close_to_tell": 2}, "on_each_pair's_order": {"agree": 11, "disagree": 0, "too_close_to_tell": 4}, "mean_difference": 0.0233, "mean_absolute_difference_as_percent_of_the_mean_size": 29.9, "mean_absolute_difference_in_changes_between_members_as_percent_of_their_mean_size": 42.0}}}, {"quantity": "change in the ideal work of separation, in eV for each guest, when the boundary is parted into two free faces, with the guest in its lowest form on or just under either face", "methods_and_checks": ["r²SCAN relaxations, from a learned potential's search, with the other methods as single points on those structures, scaled to their own lattices. They're at 0 K, with one guest in a small periodic cell. A guest is kept to its named sort of site, in the bulk too, though it may prefer another. In our tests on 6 cases in conducting compounds, twice the area moved the lowest segregation energy by 0.03 eV on average (3% of the mean size, and at most 0.05 eV), and the change in the work of separation by 0.02 eV on average (2% of the mean size, and at most 0.03 eV). Harder searches on other potentials found a form over 0.05 eV lower, in the bulk or at the boundary, in 1 of 20 random cases, and on the faces in 1 of 20. The wider cells were of NiAl, RuAl and TiN, the searches were in those, ZrN and TaN, and neither had a silicide or an antisite. An added guest in a conducting compound has many forms. Too few measurements could be compared to pass or fail our changes to cohesion in conducting compounds. r²SCAN had the right sign for 0 of 2 guests that mechanical tests find to strengthen NiAl's boundaries, or for 2 of 2 with the guest left where the cut finds it. No other compound was checked."], "members": [{"member": "H as an interstitial", "note": "Relaxed again without the guest, the host of the lowest form on the faces ends in another form, 0.10 eV below the clean parted cell in r²SCAN. The guest's energies there count from that host. If it takes that form only once the guest has gone, they're too high by as much. So its faces are metastable, and the value of a guest that disturbs them is unsure by up to about 0.7 eV.", "r²SCAN": -0.83, "PBEsol": -0.7, "RPBE": -0.8}, {"member": "B as an interstitial", "note": "Relaxed again without the guest, the host of the form that the cut leaves ends in another form, 0.13 eV below the clean parted cell in r²SCAN. The guest's energies there count from that host. If it takes that form only once the guest has gone, they're too high by as much. A form that counts on the faces moves three or more of the host's atoms by over 0.6 Å in this narrow cell, so its energy may depend on the coverage. So its faces are metastable, and the value of a guest that disturbs them is unsure by up to about 0.7 eV.", "r²SCAN": -0.45, "PBEsol": -0.41, "RPBE": -0.3}, {"member": "C as an interstitial", "note": "A form that counts on the faces moves three or more of the host's atoms by over 0.6 Å in this narrow cell, so its energy may depend on the coverage. So its faces are metastable, and the value of a guest that disturbs them is unsure by up to about 0.7 eV.", "r²SCAN": -0.21, "PBEsol": -0.1, "RPBE": -0.09}, {"member": "N as an interstitial", "note": "In a form that counts at the boundary, the pushed Cu atom lies 4.6 Å from the guest. So they're nearly two separate defects, which may gain more by parting further than was allowed. In a form that counts on the faces, the pushed Al atom lies 4.5 Å from the guest. So they're nearly two separate defects, which may gain more by parting further than was allowed. Relaxed again without the guest, the host of the form that the cut leaves ends in another form, 0.58 eV below the clean parted cell in r²SCAN. The guest's energies there count from that host. If it takes that form only once the guest has gone, they're too high by as much. A form that counts on the faces moves three or more of the host's atoms by over 0.6 Å in this narrow cell, so its energy may depend on the coverage. So its faces are metastable, and the value of a guest that disturbs them is unsure by up to about 0.7 eV.", "r²SCAN": 0.02, "PBEsol": -0.02, "RPBE": 0.01}, {"member": "O as an interstitial", "note": "So its faces are metastable, and the value of a guest that disturbs them is unsure by up to about 0.7 eV.", "r²SCAN": -0.14, "PBEsol": -0.27, "RPBE": -0.27}, {"member": "F as an interstitial", "note": "Relaxed again without the guest, the host of the lowest form on the faces ends in another form, 0.10 eV below the clean parted cell in r²SCAN. The guest's energies there count from that host. If it takes that form only once the guest has gone, they're too high by as much. So its faces are metastable, and the value of a guest that disturbs them is unsure by up to about 0.7 eV.", "r²SCAN": -1.46, "PBEsol": -1.55, "RPBE": -1.64}], "agreement": {"margin": 0.05, "all methods": {"on_each_member's_sign": {"agree": 5, "disagree": 0, "too_close_to_tell": 1}, "on_each_pair's_order": {"agree": 13, "disagree": 1, "too_close_to_tell": 1}}, "PBEsol against r²SCAN": {"on_each_member's_sign": {"agree": 5, "disagree": 0, "too_close_to_tell": 1}, "on_each_pair's_order": {"agree": 14, "disagree": 1}, "mean_difference": 0.00333, "mean_absolute_difference_as_percent_of_the_mean_size": 17.4, "mean_absolute_difference_in_changes_between_members_as_percent_of_their_mean_size": 20.4}, "RPBE against r²SCAN": {"on_each_member's_sign": {"agree": 5, "disagree": 0, "too_close_to_tell": 1}, "on_each_pair's_order": {"agree": 13, "disagree": 1, "too_close_to_tell": 1}, "mean_difference": -0.00333, "mean_absolute_difference_as_percent_of_the_mean_size": 19.9, "mean_absolute_difference_in_changes_between_members_as_percent_of_their_mean_size": 25.1}}}]}